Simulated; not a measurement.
{"formula": "C", "space_group": "R-3m", "property": "dilute substitutional solute", "of": {"solute": "Ba"}, "method": {"name": "r²SCAN+rVV10 supercell, relaxed in a fixed cell and corrected for its strain", "program": "dft", "known_error": "In pure non-magnetic metals, plain r²SCAN missed 22 measured heats of solution by 0.13 eV on average and up to 0.5, 32 changes of volume by 0.6 Å³ and up to 3.8, with transition metals' the worst, and 18 bindings with a vacancy by 0.07 eV and up to 0.2, and all three heats at saturation were 0.3 to 0.7 eV too high."}, "notes": ["One atom of Ba took the place of one of C in a supercell of 98 atoms that repeats every 10.0 Å, and the atoms were relaxed in the fixed cell."], "caution": "Some of these results are doubtful; see the notes after them.", "values": {"replaces": "C", "heat_of_solution_from_its_element_eV": 7.65, "heat_of_solution_at_saturation_eV": 8.77, "change_of_volume_Å3_per_solute_atom": 4.8, "strongest_binding_with_a_neighbouring_vacancy_eV": 6.84}, "structure": {"cell": {"a": 2.455, "c": 10.049}, "sites": [["C", "6c", 0, 0, 0.1667]], "relaxed_in": "r²SCAN+rVV10", "starting_structure": "a measured one from the Crystallography Open Database"}, "ground_state": {"method": "r²SCAN+rVV10", "program": "dft", "energy_above_hull_meV_per_atom": 0, "magnetic_order": "none"}, "notes_on_the_results": {"notes": ["Its heat of solution is 7.65 eV, counted from bcc Ba (space group Im-3m). At saturation the heat is 8.77 eV, with a chemical potential, counted from the element at 0 K, of −1.13 eV for Ba, in equilibrium with elemental C and solid BaC₆ from the Materials Project. The higher the heat at saturation, the less dissolves.", "Relaxing moves the nearest atoms: 3 C by 0.23 Å outwards. The Ba ends 1.45 Å off the site, and as nearest neighbours has 9 C at 2.56 to 2.81 Å. By the cell's stress and the host's bulk modulus, each atom of Ba would swell the crystal by 4.8 Å³, or 55% of a mean atom's volume. For the fixed cell's strain, 0.02 eV has been taken off its energy there. The Ba itself has next to no moment. The cell has a net moment of 2.00 μB. The host's largest moments, up to 0.26 μB, are on 3 C at 1.4 Å from the solute's site. The heat is that of this magnetic state, though a real metal may screen such moments, and the functional may overstate them.", "Its binding energy with a vacancy of C at 1.42 Å is 6.84 eV, so they attract. There the Ba moves 0.58 Å towards the empty site, which is 41% of the way. That is counted from the solute and the vacancy in cells of their own, with every cell corrected for its strain. The binding of 6.84 eV is counted from cells with net moments of 1.9 μB for the pair, 1.5 for the lone vacancy and 2.0 for the lone Ba, which the real crystal may lack.", "No site between the atoms was calculated. Each cell was relaxed again after the Ba, or a lone vacancy's neighbour, had been pushed 0.3 Å off its place, so that no symmetry could hold it. That lowered the cell's energy by 4.54 eV for the pair with a vacancy of C at 1.42 Å and 0.59 eV for the lone vacancy of C, and the results above are for those forms. A lower form may still have been missed. Zero-point motion and the entropy of vibrations are left out.", "Only the neutral solute was calculated. The host's bands only touch or overlap slightly, so the real crystal may have a gap, and a charged solute may then cost less.", "The remaining notes are on the crystal's structure and ground state.", "The ground state's bands, in r²SCAN+rVV10, touch or overlap only slightly, and that functional can close a real gap."]}, "run_times": {"this_property": ["Choice of a supercell: 3 s on 16 vCPUs (AMD EPYC).", "r²SCAN+rVV10 single point, 3 runs (2 atoms, 3,136 k-points): 5 s each on 4 vCPUs (AMD EPYC), summing to 15 s.", "r²SCAN+rVV10 single point, 10 runs: from 27 s (97 atoms, 4×4×4 k-mesh) to 2.4 min (97 atoms, 4×4×4 k-mesh, spin-polarised) on 16 vCPUs, summing to 11 min.", "r²SCAN+rVV10 relaxation in a fixed cell, 14 runs (3×3×3 k-mesh): from 33 s (98 atoms, 5 steps) to 3.9 min (97 atoms, 22 steps) on 16 vCPUs, summing to 18 min.", "Together these used 7.8 vCPU-hours.", "Its runs, timed or not, include those on the perfect crystal, but not any shared ones behind its elements' energies and its competing phases."]}}